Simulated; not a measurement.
{"material": "amorphous Hf₆₁Ta₃₉ oxide", "family": "amorphous high-κ oxides", "design": {"base": "Hf", "second": "Ta", "second_percent": 39, "third": null, "third_percent": 0, "fourth": null, "fourth_percent": 0, "nitrogen": 0}, "nominal_atomic_percent": {"Hf": 19.09, "O": 68.7, "Ta": 12.21}, "method": "One cell of this glass, which learned potentials quenched from the melt and DFT then relaxed. One cell's values scatter about the glass's. Springs kept the hot anions from pairing. So fast a quench leaves more disorder than a real glass has, and the composition may really crystallise or unmix. VASP then calculated the cells in r²SCAN+rVV10 at one k-point, without spin. A cell counts as relaxed if no force is over 0.15 eV/Å. A learned potential proposes how the ions follow a strain or a field, and directions in which it slides are pinned. That can leave one cell's modulus a fifth too high. The moduli are Voigt's averages, an upper bound. Neighbours are counted within 1.32 times the cation's usual distance to its three nearest anions, and their means are over the cations. The mean bond length averages each kind of bond's median. The formation energy is from the elements' crystals and molecules, whose runs had their own cutoff and k-meshes, with no correction. The electrons' responses are plain r²SCAN's. The spectrum is of independent electrons on a finer mesh, with the empty bands raised by HSE06's shift. Tauc's line is fitted where α is 30,000 to 200,000 per cm, and no gap is given where it ends well below the cells' lowest transitions. The index is at 633 nm, from ε∞ in a finite field, with that spectrum's dispersion.", "check_against_measurements": {"summary": "Against measurements on dense films and bulk glasses of oxides and oxynitrides, this method's mean error, and its root-mean-square error in a change, were: density 1% low and 5% (45 cases); Young's modulus 18% low and 21% (29 cases); index 1% high and 3% (34 cases); dielectric constant κ 3% low and 37% (76 cases); Tauc gap 13% low and 23% (31 cases, and 1 with no value). Over amorphous materials of all sorts, they were 1% high and 2% for 50 bond lengths, and 1% high and 13% for 53 coordination numbers. No formation energy or thermal conductivity was compared.", "properties": {"density": {"bar": "met", "least_change_taken_as_resolved": "12%"}, "Young's modulus": {"bar": "missed, with an error in a change of 21% (23% among films), against a bar of 11% and 64% for predicting no change", "least_change_taken_as_resolved": "26%"}, "refractive index": {"bar": "missed, with an error in a change of 4.1% among films, against a bar of 3.5% and 19% for predicting no change", "least_change_taken_as_resolved": "7%"}, "dielectric constant κ": {"bar": "missed, with an error in a change of 37% (45% among films), against a bar of 15% and 90% for predicting no change", "least_change_taken_as_resolved": "57%"}, "Tauc gap": {"bar": "missed, with an error in a change of 23%, against a bar of 9% and 39% for predicting no change", "least_change_taken_as_resolved": "26%"}, "mean bond length": {"bar": "missed, with an error in a change of 2.7% among films, against a bar of 2% and 22% for predicting no change", "least_change_taken_as_resolved": "4%"}, "mean coordination number": {"bar": "missed, with an error in a change of 13% (15% among films), against a bar of 10% and 69% for predicting no change", "least_change_taken_as_resolved": "17%"}}}, "atoms_in_the_cell": {"Hf": 19, "O": 68, "Ta": 12}, "density_g_per_cm3": 9.085, "youngs_modulus_gpa": 146.313, "mean_coordination": 6.387, "mean_bond_length_angstrom": 2.073, "formation_energy_ev_per_atom": -3.455, "static_dielectric_constant": 18.944, "refractive_index": 2.145, "tauc_gap_ev": 4.763, "bulk_modulus_gpa": 122.948, "shear_modulus_gpa": 56.203, "electronic_dielectric_constant": 4.445, "hse06_gap_between_levels_at_gamma_ev": 4.732, "failures": [], "structure_from_the_learned_potential": {"cubic_cell_side_angstrom": 10.844, "positions_angstrom": {"Hf": [[5.754, 7.805, 7.0], [9.251, 7.696, 9.824], [0.903, 5.673, 3.567], [9.537, 10.769, 9.763], [2.132, 0.764, 4.304], [7.737, 10.569, 1.518], [3.185, 8.466, 4.819], [3.717, 10.533, 7.529], [7.039, 1.643, 4.25], [7.273, 9.046, 4.411], [5.722, 4.052, 6.125], [2.577, 7.518, 8.159], [4.508, 6.038, 10.39], [2.401, 4.138, 6.18], [1.851, 9.052, 10.792], [7.912, 4.781, 9.21], [4.358, 4.51, 3.062], [6.863, 3.356, 0.87], [8.308, 6.283, 6.368]], "O": [[0.707, 5.628, 1.559], [8.092, 9.586, 10.63], [10.056, 7.1, 6.2], [5.779, 9.793, 7.701], [2.04, 5.713, 7.443], [3.499, 5.029, 1.048], [9.747, 5.69, 9.877], [1.114, 3.534, 7.756], [10.313, 3.753, 3.358], [8.384, 7.132, 0.756], [2.534, 9.519, 8.861], [7.471, 10.769, 5.677], [1.766, 2.249, 5.579], [3.784, 8.82, 2.876], [10.741, 9.163, 10.327], [0.275, 0.794, 3.23], [6.534, 10.798, 3.393], [9.495, 4.791, 7.554], [10.659, 7.375, 3.45], [7.796, 4.676, 2.08], [6.204, 6.02, 6.165], [9.006, 1.962, 4.262], [1.569, 8.261, 6.431], [4.055, 3.338, 7.119], [8.928, 9.673, 2.837], [8.218, 4.466, 5.318], [0.497, 4.709, 5.374], [3.985, 4.754, 5.069], [8.115, 0.818, 8.591], [3.832, 8.473, 6.816], [0.076, 1.263, 9.234], [1.589, 9.656, 4.235], [8.216, 3.189, 10.355], [9.518, 0.694, 0.882], [3.5, 10.751, 5.55], [6.696, 4.099, 7.9], [5.516, 6.046, 2.486], [5.001, 7.895, 0.253], [9.902, 9.505, 5.103], [6.64, 8.631, 2.241], [1.227, 4.579, 10.023], [0.459, 2.753, 1.252], [5.4, 8.463, 4.977], [7.616, 8.222, 6.259], [3.394, 10.325, 0.574], [3.262, 1.207, 2.732], [2.891, 2.275, 10.765], [4.994, 2.926, 1.866], [6.353, 5.137, 10.622], [3.887, 4.415, 9.37], [5.376, 2.237, 10.377], [9.996, 2.21, 6.626], [9.488, 9.272, 8.198], [7.789, 1.879, 2.108], [4.587, 6.888, 8.518], [2.298, 4.133, 3.025], [0.997, 9.203, 1.749], [0.382, 7.226, 8.607], [7.852, 6.833, 8.444], [7.949, 7.046, 3.926], [0.767, 10.717, 6.81], [6.608, 2.139, 6.215], [5.87, 3.348, 4.139], [2.57, 7.272, 10.273], [2.658, 1.366, 8.233], [5.713, 0.105, 1.004], [2.453, 6.73, 4.193], [5.09, 1.175, 8.075]], "Ta": [[6.826, 0.567, 7.345], [0.297, 5.274, 8.51], [7.378, 6.49, 2.227], [1.7, 4.23, 0.944], [4.921, 9.178, 1.516], [0.744, 1.591, 7.559], [10.764, 9.186, 3.263], [9.786, 3.5, 5.272], [10.624, 8.852, 6.678], [4.03, 2.632, 9.037], [4.116, 1.367, 1.045], [9.993, 2.006, 2.36]]}}, "structure_relaxed_by_dft": {"cubic_cell_side_angstrom": 10.672, "positions_angstrom": {"Hf": [[6.03, 7.635, 7.628], [9.335, 7.644, 9.661], [0.808, 5.481, 3.388], [9.777, 0.008, 9.446], [2.193, 0.628, 4.107], [7.596, 10.301, 1.229], [3.115, 8.324, 4.872], [3.89, 10.28, 7.536], [6.844, 1.541, 4.056], [7.069, 8.872, 4.138], [5.78, 3.96, 6.092], [2.714, 7.252, 8.149], [4.305, 6.032, 0.131], [2.446, 4.105, 5.761], [2.076, 8.768, 0.197], [7.529, 4.946, 8.806], [4.289, 4.331, 3.097], [6.877, 3.28, 0.699], [8.227, 6.24, 5.536]], "O": [[0.687, 5.366, 1.43], [8.247, 9.404, 10.313], [9.924, 6.78, 6.445], [5.943, 9.653, 7.817], [2.085, 5.711, 7.004], [3.191, 4.741, 1.285], [9.42, 5.684, 9.056], [1.149, 3.563, 7.394], [10.219, 3.604, 3.354], [8.656, 6.94, 0.803], [2.887, 9.216, 8.938], [7.081, 10.554, 5.421], [1.896, 2.041, 5.494], [3.212, 9.658, 3.237], [0.232, 9.13, 10.128], [0.366, 0.682, 3.052], [6.18, 10.542, 3.155], [9.075, 4.454, 6.979], [10.178, 7.026, 3.656], [7.759, 4.525, 2.043], [6.694, 5.683, 6.852], [8.824, 1.819, 4.069], [1.782, 8.231, 6.526], [3.949, 3.347, 6.846], [8.701, 9.568, 2.812], [7.794, 4.369, 4.827], [0.286, 4.679, 5.368], [4.382, 5.06, 5.047], [8.184, 0.846, 8.477], [4.172, 8.078, 6.714], [0.197, 1.679, 9.149], [1.145, 9.467, 4.586], [8.098, 3.388, 9.887], [9.437, 0.686, 0.732], [3.365, 10.422, 5.652], [5.93, 3.719, 8.178], [5.298, 5.864, 2.131], [4.019, 7.93, 1.045], [9.413, 9.005, 5.187], [6.573, 8.43, 1.823], [0.893, 4.678, 9.436], [0.439, 2.751, 1.101], [5.092, 8.334, 3.929], [7.115, 7.902, 5.913], [3.156, 10.388, 0.842], [3.233, 1.631, 2.704], [2.824, 2.386, 10.522], [5.128, 2.955, 1.784], [6.334, 5.263, 10.595], [3.629, 4.498, 9.458], [5.357, 2.174, 10.174], [10.007, 1.97, 6.362], [9.265, 8.999, 8.041], [7.653, 1.756, 1.948], [4.664, 6.833, 8.902], [2.361, 4.11, 3.713], [0.916, 8.648, 1.901], [0.531, 7.233, 8.413], [7.434, 7.103, 8.935], [7.628, 6.862, 3.649], [0.513, 10.443, 7.362], [7.088, 2.264, 6.107], [5.41, 2.911, 4.277], [2.426, 6.88, 10.202], [2.83, 1.342, 8.134], [5.54, 0.024, 0.865], [2.255, 6.774, 3.99], [5.191, 1.244, 7.682]], "Ta": [[6.917, 0.631, 7.205], [0.139, 5.323, 7.687], [7.249, 6.303, 1.838], [1.561, 4.104, 0.342], [4.723, 9.296, 2.113], [0.954, 1.656, 7.453], [10.462, 8.858, 3.352], [9.443, 3.344, 5.228], [10.58, 8.693, 6.664], [4.186, 2.86, 8.759], [4.029, 1.47, 0.965], [9.873, 1.903, 2.258]]}}, "run_times": ["melt and quench on the learned potential PET-MAD-S 1.6, 3 runs (99 atoms): 5,055 to 5,628 s each on 4 vCPUs (Intel Xeon).", "r²SCAN+rVV10 relaxation in VASP, 6 runs (99 atoms): 286 to 4,307 s each on 16 vCPUs (AMD EPYC, Intel Xeon).", "r²SCAN response to a field in VASP, 4 runs (99 atoms): 1,259 to 1,703 s each on 16 vCPUs (AMD EPYC, Intel Xeon).", "r²SCAN+rVV10 force constants in VASP, 4 runs (99 atoms): 505 to 737 s each on 16 vCPUs (AMD EPYC, Intel Xeon).", "r²SCAN+rVV10 elastic constants in VASP, 6 runs (99 atoms): 683 to 1,536 s each on 16 vCPUs (AMD EPYC, Intel Xeon).", "HSE06 levels in VASP, 4 runs (99 atoms): 169 to 373 s each on 16 vCPUs (AMD EPYC, Intel Xeon).", "r²SCAN optical spectrum in VASP, 4 runs (99 atoms): 497 to 955 s each on 16 vCPUs (AMD EPYC).", "melt and quench on the learned potential PET-MAD-S 1.6 (with VASP's single points, to correct its pressure), 3 runs (99 atoms): 6,844 to 7,559 s each on 4 vCPUs (AMD EPYC)."]}